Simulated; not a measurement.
{"formula": "SnO2", "space_group": "P4_2/mnm", "property": "the electronic and static permittivities, Born charges and optical vibrations at Γ", "method": {"name": "the dielectric response, starting from the crystal as relaxed in r²SCAN", "program": "our DFT code", "run_in": "r²SCAN", "as_run": ["Our DFT code calculated the response to a field and the vibrations at Γ by perturbation theory in r²SCAN, for the relaxed crystal."], "by_quantity": ["birefringence: r²SCAN, of the electrons alone, at long wavelengths; in size", "refractive index: r²SCAN, of the electrons alone, at long wavelengths"], "in_general": "Perturbation theory gives the electronic permittivity and, except in most magnets, the Born charges. Where it can't take the ground state's functional, another stands in. Harmonic vibrations give the ions' part. Against measurements, r²SCAN's electronic permittivity was typically 5% off (HSE06's 2%), at worst 31% high or 66% low, and the top frequency 3%. Across 120 crystals, r²SCAN's static permittivity was typically 4% off below 20, and 21% above. Our DFT code gives the electrons' response and force constants. A repeat uses VASP. Our own scripts take slopes where runs give only forces or Berry phases, impose symmetry and sum rules, find the modes, and apply Gonze and Lee's formulas."}, "notes": ["Our DFT code calculated the response to a field and the vibrations at Γ by perturbation theory in r²SCAN, for the relaxed crystal."], "values": {"electronic_permittivity": 4.12, "static_permittivity": 11.1, "refractive_index": 2.029, "birefringence": 0.086, "lowest_optical_vibration_at_Γ_in_cm⁻¹": 120, "highest_vibration_at_Γ_without_the_longitudinal_shift_in_cm⁻¹": 764, "highest_vibration_at_Γ_with_the_longitudinal_shift_in_cm⁻¹": 764}, "structure": {"cell": {"a": 4.76, "c": 3.201}, "sites": [["Sn", "2a", 0, 0, 0], ["O", "4f", 0.3059, 0.3059, 0]], "relaxed_in": "r²SCAN", "starting_structure": "a measured one from the Crystallography Open Database"}, "notes_on_the_results": {"notes": ["Electronic permittivity ε∞, with the ions held: 4.00 in the plane of a and b and 4.35 along c, with a mean of 4.12. Well below the gap and above the vibrations, the mean gives a refractive index of 2.029, and the birefringence is 0.086, with the higher index for a field along c.", "Born charges in e, as means over directions: Sn +4.27 (principal values +3.71, +4.53 and +4.58), O −2.14 (principal values −2.79, −2.27 and −1.36).", "Static permittivity, with the ions free and the cell held: 11.9 in the plane of a and b and 9.58 along c, with a mean of 11.1. Of the 7.03 that the ions add to the mean, 3.25 comes from the vibration at 241 cm⁻¹ (kinetic energy 74% O and 26% Sn), 1.74 from that at 460 cm⁻¹ (79% O and 21% Sn) and 1.16 from that at 598 cm⁻¹ (93% O). The polar vibrations' mean frequency, weighted by what each adds and taken over inverse squares, is 300 cm⁻¹.", "Optical vibrations at Γ, without the longitudinal shift, in cm⁻¹: 120, 151, 241* (×2), 284* (×2), 372, 460*, 466 (×2), 563, 598* (×2), 625, 764. Those marked * are infrared-active. The lowest one's kinetic energy is 100% O, and the highest one's 100% O. With the field that a long polar wave brings, the polar vibrations reach 743 cm⁻¹ at most, so the highest frequency is still the 764 of one that isn't polar."]}, "run_times": {"this_calculation": ["Our DFT code, r²SCAN DFPT Γ-point phonons, permittivity and Born charges with their ground state (6 atoms, 192 k-points, 768-point k-mesh for the field's response in a reduced basis): 4.8 min on 4 vCPUs (Intel Xeon)."]}}